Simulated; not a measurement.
{"property": "core-level binding energies and their shifts (XPS)", "surface": "bare TiN(100)", "species": "HCl (hydrogen chloride), after a reaction on the surface. It is split into Cl (bonded to the surface's Ti) and H (bonded to the surface's Ti). Within the adsorbate 1 Cl–H bond opened.", "structure_from": "r²SCAN+rVV10 in our DFT code relaxed it, after a search with a learned potential. That search was for the whole adsorbate and met this product on the way, so other products may lie lower, and the barrier to it wasn't calculated. In that functional it lies at -1.74 eV from the clean slab and the free adsorbate.", "series": ["Core levels of the products of the adsorption of the hydrides of Si, P, S and Cl on bare TiN(100), changing the element", "Core levels of the products of the adsorption of the hydrogen halides on bare TiN(100), changing the halogen", "Core levels of the products of the adsorption of chlorinating gases on bare TiN(100), changing the gas", "Core levels of the products of the adsorption of HCl on the bare (100) faces of cubic nitrides and carbides, changing the compound", "Core levels of the products of the adsorption of HCl on the metals, nitrides and oxides that meet in selective deposition, changing the surface"], "slab": "The slab was cut from the bulk crystal, with 4 atomic layers. The lowest 2 are held at the bulk's places. Here its cell has 52 Ti, 52 N, Cl and H in all, on 1.16 nm², which makes 0.86 of the added species per nm².", "definition": "A binding energy is the energy that takes one electron out of that atom's core shell, with the other electrons relaxed and the nuclei held, as in the main line of an X-ray photoelectron spectrum (XPS). It counts from the Fermi level. For a shift from a gas, the clean face's work function is added. A shift is this line less the other, so that a positive one is a higher binding energy. Its initial-state part is the change in the depth of the shell's Kohn–Sham level without a hole, and its final-state part is the rest, which is negative where the hole is better screened. Satellites, multiplets and vibrations are left out.", "method": "Plane-wave PAW DFT in VASP 6.6.1, in r²SCAN, RPBE and PBEsol, all on that one structure, with a cutoff of 450 eV, real-space projectors, Gaussian smearing of 0.15 eV, a Γ-centred 3×3 mesh, and the Coulomb kernel cut off across the vacuum. The PAW files are Ti_sv, N_GW, Cl_GW and H. Each energy is the difference of two self-consistent total energies, with and without the hole (ΔSCF). The hole is spherical and has no spin, and the rest of the core is frozen. The runs have no spin. The electron goes to the Fermi level. Our own classical correction, for a charge and its mirror image with the calculated dipole, takes out the repulsion of the hole's periodic images. Charges are Bader's, from critic2, and count the hole's own. They're only a rough guide to a shift, since a hole makes its atom's basin swell, and the border between two atoms of one element moves easily. So a species' gain of Bader electrons overstates what the hole draws from the slab, most of all where its atom is bonded to the surface. A bond here is a distance within about 0.4 Å of the sum of two covalent radii.", "scale": "The calculation gives only differences, so each functional is made to match one measured line of each element, which no shift depends on: Cl 2p3/2 at 207.39 eV in HCl gas (as given by Beach, 1985); Ti 2p3/2 at 453.8 eV from the Fermi level in titanium (as given by the X-Ray Data Booklet); N 1s at 405.52 eV in NH3 gas (as given by Jana and Herbert, 2023).", "known_errors": "Our lab check was on faces of metals, clean and with atoms or small molecules. r²SCAN missed 19 measured shifts of the substrate's own top atoms by 0.07 eV on average, or 20% of their mean size (RPBE by 0.06 eV and PBEsol by 0.06 eV), and by 0.1 at most, and had the right sign in 15 of the 15 of 0.2 eV or more. It missed 34 binding energies by 0.20 eV on average, or 0.05% (RPBE by 0.26 eV and PBEsol by 0.27 eV), and by 0.7 at most. In a change of those from one species or surface to another it missed by 0.29 eV, or 23% of the changes' mean size. That met our own marks. It had no case like this one, with such a species on this sort of substrate, so these values' errors may be larger. The scale of Ti is set in a metallic crystal, and carries over to other materials less well. On such scales r²SCAN's binding energies of gases were off from measurements by -0.1 to +0.1 eV for Sn, -1.2 to -0.3 eV for Ti, -1.1 to -0.3 eV for Cr, +0.3 to +0.4 eV for Fe and +0.2 to +0.9 eV for Co (at most 0.3%), and no other element was tested. A distance between such a line and another element's has that error too, and shifts between like compounds should be surer. On the molecules by which we chose the PAW files, r²SCAN's shifts differed on average from those of all-electron PySCF, whose whole core relaxes, by 0.09 eV for Cl (3%; 7 molecules; 0.03 eV in the final-state part alone), 0.09 eV for Ti (3%; 3 molecules; 0.10 eV in the final-state part alone) and 0.04 eV for N (1%; 8 molecules; 0.02 eV in the final-state part alone). In tests on Al, Cu or Ru, a line moved by 0.02 eV on average and 0.07 at most with the holes twice as far apart, at the same coverage (6 holes, in PBEsol); by 0.01 eV on average and 0.02 at most with a finer k-mesh (6 holes, in PBEsol); by 0.04 eV on average and 0.14 at most with a cutoff of 600 eV and exact projectors (6 holes, in r²SCAN). At the top of a tall species the holes' distance moved one by 0.11 eV. No thicker slab of a metal was tested. No shift of a surface species from a free molecule was checked against measurements, and such a one also has the error of the face's vacuum level. The lines are for this coverage, and include the field of the species in the other cells. In three PBEsol tests outside metals, a quarter of the coverage moved a line by 0.14 to 0.37 eV, or 14 to 27% of the species' change to the vacuum level. A line also depends on its structure: bonds 0.02 Å shorter moved one molecule's Hf 4f by 0.22 eV.", "substrate": {"about": "Its own lines are of a hole in a supercell of 128 atoms of the bulk crystal, at the slab's calculated lattice. The scales' crystals have lattices of their own, so even a pure metal's line can differ a little from the one that sets its scale.", "binding_energy_eV": {"Ti 2p3/2": {"r²SCAN": 454.73, "RPBE": 454.75, "PBEsol": 454.76}, "N 1s": {"r²SCAN": 397.22, "RPBE": 397.22, "PBEsol": 397.43}}, "clean_face's_work_function_eV": {"r²SCAN": 2.71, "RPBE": 2.63, "PBEsol": 2.91}, "work_function_with_the_species_in_r²SCAN_eV": 4.05}, "lines": [{"line": "Cl 2p3/2", "atom": "Cl1", "which_is": "Cl, bonded to Ti of the surface", "atoms_like_it_with_itself": 1, "bond_lengths_ang": {"surface Ti": [2.33]}, "height_over_the_clean_face's_outermost_heavy_atom_ang": 2.4, "binding_energy_eV": {"r²SCAN": 198.04, "RPBE": 198.03, "PBEsol": 197.99}, "shifts": [{"from": "free HCl's Cl bonded to H", "eV": {"r²SCAN": -6.64, "RPBE": -6.73, "PBEsol": -6.5}, "initial-state_part_in_r²SCAN_eV": -3.01, "final-state_part_in_r²SCAN_eV": -3.63}], "in_r²SCAN": {"bader_charge_without_and_with_the_hole_e": [-0.68, -0.01], "species'_gain_of_bader_electrons_with_the_hole": 0.33, "correction_for_the_hole's_images_already_included_eV": -0.07}}, {"line": "Ti 2p3/2", "atom": "Ti2", "which_is": "surface Ti bonded to 5 N, and to Cl of the species", "atoms_like_it_with_itself": 1, "bond_lengths_ang": {"N": [2.13, 2.13, 2.13, 2.13, 2.2], "species Cl": [2.33]}, "height_over_the_clean_face's_outermost_heavy_atom_ang": 0.1, "binding_energy_eV": {"r²SCAN": 455.31, "RPBE": 455.25, "PBEsol": 455.24}, "shifts": [{"from": "the substrate's own line", "eV": {"r²SCAN": 0.58, "RPBE": 0.49, "PBEsol": 0.48}, "initial-state_part_in_r²SCAN_eV": 0.66, "final-state_part_in_r²SCAN_eV": -0.08}], "in_r²SCAN": {"bader_charge_without_and_with_the_hole_e": [1.94, 1.56], "correction_for_the_hole's_images_already_included_eV": 0.0}}, {"line": "Ti 2p3/2", "atom": "Ti3", "which_is": "surface Ti bonded to H and 5 N", "atoms_like_it_with_itself": 1, "bond_lengths_ang": {"H": [1.75], "N": [2.12, 2.12, 2.12, 2.12, 2.23]}, "height_over_the_clean_face's_outermost_heavy_atom_ang": 0.1, "binding_energy_eV": {"r²SCAN": 455.03, "RPBE": 454.95, "PBEsol": 454.89}, "shifts": [{"from": "the substrate's own line", "eV": {"r²SCAN": 0.3, "RPBE": 0.2, "PBEsol": 0.14}, "initial-state_part_in_r²SCAN_eV": 0.21, "final-state_part_in_r²SCAN_eV": 0.09}], "in_r²SCAN": {"bader_charge_without_and_with_the_hole_e": [1.89, 1.5], "correction_for_the_hole's_images_already_included_eV": 0.0}}], "agreement_of_the_functionals": {"shifts_whose_sign_they_agree_on": 3, "shifts_whose_sign_they_disagree_on": 0, "their_mean_span": "0.17 eV, or 7% of the shifts' mean size"}, "clean_face's_top_atoms'_binding_energies_in_r²SCAN_eV": ["Ti bonded to 5 N, 0.2 Å deep: 454.80", "Ti bonded to 6 N, 2.2 Å deep: 454.55"], "structure": {"about": "In Å, with z along the outward normal. The atoms with lines are numbered, and the rest of the species and the slab's nearest atoms follow.", "cell_ang": [[10.77, 0.0, 0.0], [0.0, 10.77, 0.0], [0.0, 0.0, 19.0]], "atoms": ["Cl1 0.00 0.00 0.00", "Ti2 0.03 0.01 -2.33", "Ti3 4.19 0.84 -2.34", "H 4.19 0.84 -0.59", "N 3.76 2.92 -2.44", "N 4.59 -1.24 -2.44", "N 6.26 1.25 -2.45", "N 2.11 0.42 -2.47", "N -2.05 -0.41 -2.47", "N -0.38 2.09 -2.46", "N 0.45 -2.08 -2.46", "N 0.04 0.01 -4.53", "N 4.17 0.84 -4.57", "Ti 6.65 -0.82 -2.56", "Ti -2.44 1.66 -2.56", "Ti -1.62 -2.47 -2.56", "Ti 1.69 2.48 -2.55", "Ti 2.52 -1.64 -2.55", "Ti 5.83 3.32 -2.56", "Ti 3.77 2.87 -4.57", "Ti 4.58 -1.20 -4.57", "Ti 6.22 1.25 -4.57", "Ti -0.37 2.05 -4.58", "Ti 0.44 -2.04 -4.57", "Ti 2.11 0.42 -4.57", "Ti -2.02 -0.40 -4.58"]}, "run_times": ["the ground state of a slab in VASP, in PBEsol and then RPBE and then r²SCAN (106 atoms): 2,618 s on 16 vCPUs (AMD EPYC).", "a core hole of a slab in VASP, in PBEsol and then RPBE and then r²SCAN, 3 runs (106 atoms): 1,844 to 3,264 s each on 16 vCPUs (AMD EPYC, Intel Xeon)."]}